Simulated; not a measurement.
{"formula": "Rb4U3O8(AsO4)2", "space_group": "P2_1/m", "property": "refractive index and optical absorption", "method": {"name": "r²SCAN with spin–orbit coupling, by independent particles, with the shift that would give HSE06's gap without the coupling, and without excitons, local fields or phonons", "program": "dft", "known_error": "In our tests it missed 15 measured gaps of compounds of Tl, Pb or Bi by 0.4 eV on average, mostly too low, and eight refractive indices were 4% too high."}, "notes": ["Each transition is smeared by 0.1 eV, which limits how well an onset is placed.", "The onsets share the error of HSE06's gap.", "The remaining notes are on the crystal's structure and ground state.", "Where empty 5f levels set the gap, that in r²SCAN can be far narrower than a hybrid functional's, and we haven't tested it against measurement.", "With spin–orbit coupling a gap in r²SCAN is usually too narrow, so it needn't be nearer the real one than the gap without."], "caution": "Some of these results are doubtful; see the notes after them.", "structure": {"cell": {"a": 7.009, "b": 17.482, "c": 7.098, "beta": 90.86}, "sites": [["Rb", "2a", 0, 0, 0], ["Rb", "2e", 0.0524, 0.25, 0.9593], ["Rb", "4f", 0.1037, 0.1174, 0.4628], ["U", "2e", 0.579, 0.25, 0.284], ["U", "4f", 0.4232, 0.6433, 0.2173], ["As", "4f", 0.4003, 0.5541, 0.7134], ["O", "2e", 0.3196, 0.25, 0.2619], ["O", "2e", 0.5706, 0.25, 0.5994], ["O", "2e", 0.5997, 0.25, 0.9649], ["O", "2e", 0.8384, 0.25, 0.3083], ["O", "4f", 0.1635, 0.637, 0.2392], ["O", "4f", 0.1913, 0.516, 0.6591], ["O", "4f", 0.3185, 0.1438, 0.81], ["O", "4f", 0.3742, 0.6182, 0.8932], ["O", "4f", 0.4216, 0.5081, 0.2359], ["O", "4f", 0.477, 0.6196, 0.5515]], "relaxed_in": "r²SCAN", "starting_structure": "a measured one from the Crystallography Open Database"}, "values": {"refractive_index_at_long_wavelengths": 1.79, "electronic_permittivity": 3.22, "refractive_index_at_589_nm": 1.83, "refractive_index_at_589_nm_by_polarisation": {"along b": 1.81, "at 3° from c": 1.84, "nearly perpendicular to the bc plane": 1.85}, "birefringence_at_long_wavelengths": 0.053, "birefringence_at_589_nm": 0.034, "abbe_number": 25, "onset_of_direct_absorption_at_1_per_μm_eV": 3.67, "onset_above_band_gap_eV": 0.05, "onset_of_direct_absorption_at_10_per_μm_eV": 4.1, "direct_absorption_at_589_nm_per_μm": 0, "efficiency_of_an_ideal_solar_cell_0.5_μm_thick_by_direct_absorption_percent": 0.7}, "ground_state": {"method": "r²SCAN", "program": "dft", "energy_above_hull_meV_per_atom": 0, "magnetic_order": "none"}, "notes_on_the_results": {"notes": ["Every transition is moved up by 1.74 eV, which without the coupling would make the least direct gap 4.01 eV, as in HSE06. The coupling narrows r²SCAN's least direct gap by 0.38 eV, to 1.89 eV, which the shift makes 3.63 eV. It narrows r²SCAN's band gap by 0.38 eV, and the same change turns the 4.00 eV in HSE06 into 3.62 eV.", "Some polarisation reaches 1 per μm at 3.63 eV, and at 4.48 eV all of them do, a spread of 0.85 eV. The first polarisation lies along c and the last along a, 89° apart.", "Up to 11 eV, the mean ε₂, smoothed by 0.1 eV, has peaks of 1.3 at 4.5 eV, 1.4 at 5.6 eV and 3.0 at 9.1 eV.", "Without the coupling, by the same functional and shift, absorption would reach 1 per μm at 4.01 eV, which is 0.01 eV above its band gap of 4.00 eV; the spread between polarisations would be 0.73 eV; the index at 589 nm would be 1.83; the Abbe number would be 26.9; a film's efficiency would be 0.0%.", "With an empty 5f shell, the real absorption can begin far under HSE06's gap. UO₃'s begins about 1 eV under it (Wei et al., Chem. Sci. 16, 6744, 2025), and uranyl salts absorb from 2.5 eV (Skrodzki et al., Sci. Rep. 8, 11629, 2018), though our HSE06 gives UO₂F₂ a gap of 5.0 eV. r²SCAN misplaces the f levels of uranium, so the transitions from or to them are unreliable.", "A uranyl group also absorbs light from about 2.5 eV (Skrodzki et al., 2018, Sci. Rep. 8, 11629), by an excitation within the group, which a band gap leaves out.", "The remaining notes are on the crystal's structure and ground state.", "The ground state's band edges weren't searched for again with spin–orbit coupling, so its gap with that may be too wide."]}, "run_times": {"this_property": ["r²SCAN single point (50 atoms, 12 k-points): 19 s on 16 vCPUs (Intel Xeon).", "HSE06 single point with band energies (50 atoms, 10 k-points, bands at 7 k-points): 9.2 min on 32 vCPUs (Intel Xeon).", "r²SCAN+SOC single point with band energies (50 atoms, 12 k-points, with a search for the band edges over many further k-points): 69 s on 16 vCPUs (Intel Xeon).", "r²SCAN+SOC single point with independent-particle optics (50 atoms, 16 k-points, 128-point k-mesh for the optics, 490 empty bands): 2.9 h on 32 vCPUs (Intel Xeon).", "r²SCAN single point with independent-particle optics, 2 runs (50 atoms, 449 bands): 96 s (16 k-points, 128-point k-mesh for the optics) and 2.1 min (18 k-points, k·p interpolation between the k-points) on 16 vCPUs.", "Together these used 100 vCPU-hours."]}}